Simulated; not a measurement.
{"formula": "BN", "space_group": "P6_3/mmc", "property": "a calculation that gave no result", "of": {"calculation": "the study of a defect in DD-RSH-CAM", "settings": {"put": "Re", "on": "B", "light": true}}, "method": {"name": "the study of a defect in DD-RSH-CAM, for the crystal as relaxed in r²SCAN+rVV10", "program": "VASP 6.6.1"}, "notes": ["The remaining notes are on the crystal's structure and ground state.", "The gap in r²SCAN+rVV10 is typically 20 to 30% too narrow, by our tests."], "structure": {"cell": {"a": 2.501, "c": 6.526}, "sites": [["B", "2c", "1/3", "2/3", 0.25], ["N", "2d", "1/3", "2/3", 0.75]], "relaxed_in": "r²SCAN+rVV10", "starting_structure": "a measured one from the Crystallography Open Database"}, "ground_state": {"method": "r²SCAN+rVV10", "program": "our DFT code", "energy_above_hull_meV_per_atom": 0, "magnetic_order": "none"}, "notes_on_the_results": {"notes": ["Not enough of the hybrid's runs finished soundly to give an energy."]}, "run_times": {"this_calculation": ["Our DFT code, r²SCAN DFPT permittivity and Born charges with their ground state (4 atoms, 324 k-points, further k-points of its own for the field's response): 16 s on 4 vCPUs (Intel Xeon).", "Our DFT code, RPA@r²SCAN dielectric matrix at one q-point with its ground state (4 atoms, 18 k-points, 317 empty bands, 150 eV screening cutoff): 2 s on 4 vCPUs (AMD EPYC).", "Our DFT code, DD-RSH-CAM single point (4 atoms, 192 k-points): 3 s on 16 vCPUs (AMD EPYC).", "Our DFT code, DD-RSH-CAM's screened stand-in single point with band energies (4 atoms, 192 k-points, bands at 6 k-points): 11 s on 16 vCPUs (AMD EPYC).", "Our DFT code, r²SCAN single point, 2 runs (4 atoms): 3 s (324 k-points) and 7 s (1,350 k-points) on 4 vCPUs.", "Our DFT code, r²SCAN single point with band energies, 4 runs (4 atoms): from 2 s (720 k-points, bands at 4 k-points) to 4 s (324 k-points, bands at 140 k-points) on 4 vCPUs, summing to 12 s.", "Our DFT code, HSE06 single point with band energies (4 atoms, 192 k-points, bands at 6 k-points): 12 s on 16 vCPUs (AMD EPYC).", "Our DFT code, r²SCAN DFPT Γ-point phonons, permittivity and Born charges with their ground state (4 atoms, 324 k-points, further k-points of its own for the field's response): 8 s on 4 vCPUs (Intel Xeon 6975P-C).", "pydefect, finite-size charge corrections, 40 runs: 2 to 4 s each on 4 vCPUs (AMD EPYC), summing to 1.8 min."]}}